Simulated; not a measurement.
{"formula": "RbNdTe4", "space_group": "P4/nbm", "property": "lattice thermal conductivity", "of": {"temperature_K": 600}, "method": {"name": "the phonons' Boltzmann equation with three-phonon, four-phonon and isotope scattering, and wave-like tunnelling between branches, on forces from r²SCAN+rVV10", "program": "Our DFT code, phono3py 4.13 and FourPhonon 1.3, with our own scripts for the force constants", "known_error": "In our tests near 300 K, some in PBEsol, crystals that were too anharmonic for this method or had imaginary modes came out at 0.3 to 4 times the measured value."}, "notes": ["Wavevectors q are in the reciprocal axes of the conventional cell.", "Our tests of these vibrations against measurement had no crystal with a partly filled 4f shell in the core.", "The values leave out spin–orbit coupling.", "The remaining notes are on the crystal's structure and ground state.", "Nd is calculated as trivalent, with its 4f electrons held in the core, so their moment and levels are left out. Its PAW file is pslibrary's, regenerated with an added f projector that was set by agreement with VASP.", "Without spin–orbit coupling, a narrow gap in r²SCAN+rVV10 of a compound of Sb, Te, Hg or Tl can be too wide as well as too narrow.", "The ground state's values with spin–orbit coupling are our DFT code's without it, plus the changes that VASP finds in r²SCAN, since our DFT code can't add it with our PAW files that hold 4f electrons in the core."], "caution": "Some of these results are doubtful; see the notes after them.", "structure": {"origin_choice": 2, "cell": {"a": 6.939, "c": 9.04}, "sites": [["Rb", "2a", 0.25, 0.25, 0], ["Nd", "2b", 0.25, 0.25, 0.5], ["Te", "8m", 0.1076, 0.8924, 0.2904]], "relaxed_in": "r²SCAN+rVV10", "starting_structure": "a measured one from the Crystallography Open Database"}, "values": {"conductivity_W_per_m_K": null}, "ground_state": {"method": "r²SCAN+rVV10", "program": "our DFT code", "energy_above_hull_meV_per_atom": 0, "magnetic_order_without_4f_moments": "none"}, "notes_on_the_results": {"notes": ["The conductivity isn't settled, since in displacements as large as thermal motion's at 600 K the cubic forces are 31.8% of the harmonic ones, and we trust force constants of the lattice at rest only up to 30%. Its phonons' widths are on average 5.4% of their frequencies. The fitted force constants give no imaginary phonon.", "The solution itself came to 0.67 W/(m K), as a mean over directions. That and the figures below may be far off, and count as no values. In our tests, crystals that were too anharmonic mostly came out at 0.4 to 0.9 times their measured conductivities, but CuI at 4 times. The force constants were fitted to the forces in 76 randomly displaced supercells, with Born charges found by perturbation theory in our DFT code with r²SCAN.", "By direction, the solution came to 0.84 W/(m K) in the plane of a and b, and 0.33 along c.", "The heat capacity is 1.14 MJ/(m³ K). In displacements as large as classical thermal motion's, the cubic forces are 32% of the harmonic ones. The strongest bonds set that figure, which says little of a loosely held atom. Over all the modes, most of which carry little heat, the phonons' widths are on average 5.4% of their frequencies. Four-phonon collisions make 13% of the scattering of those that carry the heat.", "Half of the heat is carried by phonons below 31 cm⁻¹, and nine tenths below 71, in a spectrum that reaches 179 and whose widest gap runs from 144 to 169. Half is carried by free paths of over 8.7 nm, in modes that hold 1.2% of the heat capacity. Half is carried by phonons that are faster than 1.6 km/s, and half by those that live longer than 4.8 ps. These medians follow whichever modes still carry the heat, so more scattering can raise them. Those figures are of the mean over directions. In the worst one, half of the heat is carried by modes that hold 0.36% of the heat capacity, and the carriers' velocities have a median component that way of 0.91 km/s, and their lifetimes a median of 7.2 ps. In the best, those are 0.76%, 1.4 km/s and 4.6 ps.", "By frequency, 29% of the heat is carried below 20 cm⁻¹, and from there, in steps of 10 cm⁻¹, the shares are 18, 17, 13, 6, 6, 4 and 2%, with 4% above 90. By branch, counted from the lowest at each wavevector, the first 6 carry 19, 24, 25, 6, 3 and 1%, and the other 30 together 21%.", "These are the 8 modes with the largest shares of the heat on this mesh of 847 wavevectors, each with its number of equivalent wavevectors, its frequency, speed and lifetime, and their joint share: branch 3 at q = (1/11, 0, 0), ×4, 14 cm⁻¹, 3.2 km/s, 47 ps, 6.9%; branch 1 at q = (1/11, 0, 1/7), ×8, 12 cm⁻¹, 1.6 km/s, 39 ps, 2.9%; branch 2 at q = (1/11, 0, 0), ×4, 11 cm⁻¹, 2.5 km/s, 29 ps, 2.6%; branch 3 at q = (1/11, 1/11, 0), ×4, 24 cm⁻¹, 3.7 km/s, 14 ps, 2.5%; branch 2 at q = (2/11, 1/11, 0), ×8, 18 cm⁻¹, 2.4 km/s, 17 ps, 2.0%; branch 2 at q = (1/11, 0, 1/7), ×8, 14 cm⁻¹, 2.2 km/s, 14 ps, 2.0%; branch 3 at q = (1/11, 1/11, 1/7), ×8, 26 cm⁻¹, 3.4 km/s, 7.4 ps, 1.9%; branch 3 at q = (1/11, 0, 1/7), ×8, 19 cm⁻¹, 2.7 km/s, 9.8 ps, 1.9%. The modes nearest Γ also stand for the longer waves that the mesh misses, so their shares, and those of the lowest frequencies, depend on the mesh.", "It would be 13% higher without four-phonon scattering, the same with one isotope of each element, and the same by relaxation times. Tunnelling between modes gives 19% of it, or 0.13 W/(m K), which is left out of the shares of the heat above. Our own correction for the longest sound waves, which phono3py's mesh samples poorly, gives 8% of the conductivity. In grains of 100 nm, whose walls scatter every phonon, it is 0.58 W/(m K), or 87% as much. That includes 0.13 W/(m K) of tunnelling, which was calculated again with the walls' scattering added to the modes' widths. Of the heat in those grains, tunnelling aside, half is carried below 36 cm⁻¹ and nine tenths below 76, and the lowest three branches carry 63%. With tunnelling, the conductivity within such a grain is 0.72 W/(m K) along a, 0.72 along b and 0.29 along c. Tunnelling isn't calculated again for the mean values without four-phonon scattering and with one isotope of each element, but is held at 0.13 W/(m K).", "By the fitted force constants, the lowest optical mode at Γ is 32 cm⁻¹, with 71% of its kinetic energy on Te and 25% on Nd; and the lowest mode of the waves that double the cell, at Z, is 22 cm⁻¹, moving the atoms mostly perpendicular to c, with 77% of its kinetic energy on Te and 23% on Nd. Under 40 cm⁻¹ the fit can be off by tens of cm⁻¹, and can hide a weak instability. A mode can be low because its atoms are heavy, so these shares needn't show which atom is held most loosely.", "At 600 K its phonons are strongly damped. Heat then also shifts their frequencies, which is left out, and can change the value by a third or more. The 4f levels of Nd, which scatter phonons and hold heat in a real crystal, are left out.", "A separate calculation of its harmonic spectrum, by frozen waves, found no imaginary mode at its own wavevectors."]}, "run_times": {"this_property": ["Drawing of randomly displaced supercells: 1 s on 4 vCPUs (AMD EPYC).", "Our DFT code, r²SCAN+rVV10 single point, 80 runs: from 26 s (36 atoms, 18 k-points) to 1.7 min (60 atoms, 20 k-points) on 16 vCPUs (AMD EPYC), summing to 73 min.", "Our DFT code, r²SCAN DFPT permittivity and Born charges with their ground state (12 atoms, 64 k-points, 240-point k-mesh for the field's response in a reduced basis): 7.0 min on 16 vCPUs (AMD EPYC).", "phono3py and FourPhonon, phonon Boltzmann transport with three-phonon scattering and randomly sampled four-phonon processes, after a fit of force constants to given forces (12 atoms, 847 three-phonon q-points): 3.2 min on 16 vCPUs (AMD EPYC).", "Together these used 22 vCPU-hours."]}}